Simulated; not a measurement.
{"formula": "BiVO2(SeO3)2", "space_group": "P2_1/c", "property": "relaxed structure and ground state", "method": {"name": "revPBE", "program": "dft", "in_general": "The crystal is relaxed with density functional theory in a plane-wave PAW code, using revPBE, a GGA functional, with spin. DFT starts from a learned potential's guess (PET-MAD or PET-OMat) where that lies near the starting structure, and from the starting structure too where the guess goes far. A few collinear magnetic orders are tried wherever a moment survives, and the relaxation keeps the starting symmetry unless such an order lowers it. All this is at 0 K, for perfectly ordered crystals, without zero-point energy, spin–orbit coupling, a Hubbard U or long-range dispersion forces.", "caveats": ["Spin–orbit coupling, which is left out, may narrow this gap. In our tests on 266 insulators with bismuth, pooled over methods from PBE and r²SCAN to hybrids and G₀W₀, it took 0.45 eV off the gap in the median, and up to 1.7."]}, "values": {"volume_Å3_per_atom": 19.92, "density_g_per_cm3": 3.79, "formation_energy_eV_per_atom": -1.209, "band_gap_eV": 2.79, "least_direct_gap_eV": 2.79, "magnetic_order": "none"}, "structure": {"cell": {"a": 8.33, "b": 7.291, "c": 31.567, "beta": 85.98}, "sites": [["Bi", "4e", 0.0994, 0.0087, 0.2874], ["Bi", "4e", 0.3737, 0.5437, 0.3211], ["V", "4e", 0.4113, 0.2206, 0.5854], ["V", "4e", 0.387, 0.7067, 0.5852], ["Se", "4e", -0.0619, 0.002, 0.4109], ["Se", "4e", 0.0615, -0.0314, 0.184], ["Se", "4e", 0.2764, 0.9937, 0.9397], ["Se", "4e", 0.5203, 0.5327, 0.1938], ["O", "4e", 0.0226, 0.7155, 0.7186], ["O", "4e", 0.1162, 0.5944, 0.3061], ["O", "4e", 0.0418, 0.5217, 0.1425], ["O", "4e", 0.1819, 0.6895, 0.0732], ["O", "4e", 0.3403, 0.495, 0.5697], ["O", "4e", 0.2357, 0.5254, 0.3876], ["O", "4e", 0.1845, 0.3066, 0.0805], ["O", "4e", 0.1836, 0.0846, 0.2163], ["O", "4e", 0.4244, 0.5405, 0.2419], ["O", "4e", 0.4008, 0.6942, 0.448], ["O", "4e", 0.5514, 0.4968, 0.9209], ["O", "4e", 0.3425, -0.1547, 0.303], ["O", "4e", 0.313, 0.3117, 0.8041], ["O", "4e", 0.4448, 0.2702, 0.6351], ["O", "4e", 0.4072, -0.1863, 0.1362], ["O", "4e", 0.6044, 0.6905, 0.5593]], "relaxed_in": "revPBE", "starting_structure": "a measured one from the Crystallography Open Database", "before_relaxation": {"space_group": "P2_1/c", "cell": {"a": 6.782, "b": 7.176, "c": 27.047, "beta": 90.3}, "sites": [["Bi", "4e", 0.0743, 0.2338, 0.289], ["Bi", "4e", 0.3823, 0.7316, 0.3182], ["V", "4e", 0.3599, 0.0396, 0.5529], ["V", "4e", 0.387, 0.5223, 0.5569], ["Se", "4e", 0.0298, 0.249, 0.4252], ["Se", "4e", 0.1079, 0.2353, 0.1683], ["Se", "4e", 0.2087, 0.7496, 0.9566], ["Se", "4e", 0.4562, 0.7366, 0.1801], ["O", "4e", 0.0179, 0.5936, 0.8022], ["O", "4e", 0.0274, 0.5639, 0.3044], ["O", "4e", 0.0385, 0.7354, 0.1347], ["O", "4e", 0.0947, 0.5642, 0.0505], ["O", "4e", 0.1004, 0.5615, 0.5552], ["O", "4e", 0.209, 0.747, 0.3954], ["O", "4e", 0.2946, 0.2479, 0.0342], ["O", "4e", 0.3042, 0.2288, 0.2076], ["O", "4e", 0.3075, 0.7336, 0.2304], ["O", "4e", 0.3613, 0.5626, 0.4719], ["O", "4e", 0.3646, 0.5622, 0.9705], ["O", "4e", 0.3732, 0.0655, 0.3074], ["O", "4e", 0.3741, 0.0946, 0.8054], ["O", "4e", 0.3984, 0.0696, 0.612], ["O", "4e", 0.4186, 0.0487, 0.114], ["O", "4e", 0.4385, 0.7485, 0.5601]]}}, "measured": ["The calculation began from the structure of COD 4315916 (Li et al., Inorganic Chemistry, 2010, doi:10.1021/ic100462r)."], "notes_on_the_results": {"notes": ["Relaxed BiVO₂(SeO₃)₂: space group P2_1/c, 96 atoms in the primitive cell, 19.92 Å³ per atom, 3.79 g/cm³", "Neighbours: Bi1 has 6 O (5 at 2.27 to 2.44 and 1 at 2.83 Å) [1 more O at 3.08 Å]. Bi2 has 7 O at 2.26 to 2.88 Å. V1 has 5 O (2 at 1.65 to 1.67 and 3 at 1.92 to 2.15 Å, the nearest two 107° apart) [distorted VO₅ square pyramid]. V2 has 5 O (2 at 1.64 to 1.67, 2 at 1.93 to 1.94 and 1 at 2.18 Å, the nearest two 104° apart) [distorted VO₅ square pyramid]. Se1, Se2, Se3 and Se4 have 3 O at 1.67 to 1.80 Å [SeO₃ trigonal pyramid]. O1 and O13 have 1 Se at 1.75 to 1.80 Å and 2 Bi (1 at 2.27 to 2.30 and 1 at 2.70 to 2.83 Å). O2, O3, O6, O8 and O9 have 1 Se at 1.67 to 1.75 Å and 1 Bi at 2.26 to 2.51 Å (Se–O–Bi 107 to 161°). O4, O7, O10 and O16 have 1 Se at 1.75 to 1.76 Å and 1 V at 1.92 to 1.94 Å (Se–O–V 124 to 138°). O5 and O11 have 2 V (1 at 1.67 and 1 at 2.15 to 2.18 Å) (136 to 154° apart). O12 has 1 Se at 1.79 Å and 2 Bi at 2.29 and 2.43 Å. O14 has 1 V at 1.65 Å and 1 Bi at 2.52 Å (V–O–Bi 142°). O15 has 1 V at 1.64 Å and 1 Bi at 2.88 Å (V–O–Bi 129°). The shortest V–V distance is 3.55 Å and Bi–V 3.95 Å.", "The strongest bonds, judged by their lengths, form layers, and the shortest contact between those is O–O at 4.01 Å.", "DFT ends in this structure both from the starting structure and from a learned potential's guess.", "Formation energy: −1.209 eV per atom, from rhombohedral Bi (space group R-3m), bcc V (space group Im-3m), trigonal Se (space group P3_121) and O₂ molecules.", "Magnetism: no moments survive from a start with parallel spins.", "Band gap (revPBE): 2.79 eV, direct, at Γ. Spin–orbit coupling, which is left out, may narrow this gap. In our tests on 266 insulators with bismuth, pooled over methods from PBE and r²SCAN to hybrids and G₀W₀, it took 0.45 eV off the gap in the median, and up to 1.7."]}, "run_times": {"this_calculation": ["The learned potential PET-OMat, first guess at the structure, which DFT may not use (96 atoms): 28 s on 4 vCPUs (Intel Xeon).", "revPBE single point, 2 runs (96 atoms, 12 k-points, spin-polarised): 37 to 38 s each on 16 vCPUs (AMD EPYC).", "revPBE relaxation, unconverged (96 atoms, 12 k-points, 40 steps): 9.9 min on 16 vCPUs (Intel Xeon).", "revPBE relaxation, 7 runs (96 atoms): from 26 s (9 k-points, 2 steps) to 4.8 min (9 k-points, 26 steps) on 16 vCPUs, summing to 12 min.", "revPBE single point with band energies, 2 runs (96 atoms, 8 k-points): 53 s (bands at 16 k-points) and 80 s (bands at 25 k-points) on 16 vCPUs (AMD EPYC).", "Together these used 6.7 vCPU-hours."]}}